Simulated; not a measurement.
{"formula": "CdCr2O4", "space_group": "Fd-3m", "property": "orbital make-up of the electronic states", "method": {"name": "r²SCAN+U (U = 1 eV on Cr), with Löwdin's projections of the states", "program": "our DFT code", "known_error": "In our tests on eleven compounds of Cr to Ni, VASP's U, which acts on other orbitals than our DFT code's, gave the d states 1 to 9 points more of the valence edge, in one made the lowest empty state another band's, and moved the d states' centre up by up to 0.4 eV and the anion's p down by up to 0.6 in the five where those were compared, while another choice of orbitals often changes a share by 10 to 60% of itself."}, "notes": ["Our DFT code projects the states on free atoms' orbitals, made orthogonal by Löwdin's method, and our own script averages over energy, so counts and shares are approximate.", "A shell's centre is the mean energy of the middle 80% of its filled states, over all its element's atoms, and its marks are the means around their 10% and 90% points. Its count includes its share of the bonds, so a formally empty shell has one too.", "What a shell has below the lowest energy that is counted, as in the 2s bands of N, O and F, is left out, so its count can be short.", "In our tests against measurement (in arXiv:1505.05245 and arXiv:2007.11150), r²SCAN put the d states of Zn and Cd 1.6 to 3.2 eV too high.", "Energies are from the valence-band top, and states are counted down to −12 eV, or −17 for Cd 4d. A shell may have gaps between its marks, so its centre is a mean and needn't be a level. Weight in a distant band can pull a mark far out, and the centre too.", "The U lowers the filled states of the shell that it acts on and raises the empty ones, so these figures depend on its size.", "The shares of the highest filled and the lowest empty state are means over any states that are degenerate with them. Those within 0.3 eV can differ, since a flatter band nearby can outweigh that state.", "The rest of the states lies in shells that aren't named, such as most elements' outer s, or in no orbital, as between the atoms. At the lowest empty state it is so large that the named shells are a poor description. Most metals' empty p shells aren't projected on, so their neighbours' counts and shares take in part of that weight.", "The remaining notes are on the crystal's structure and ground state.", "In our tests on oxides, the gap in r²SCAN with a U missed measured ones by 0.5 eV on average, and was about as often too wide as too narrow.", "r²SCAN+U can choose the wrong magnetic order, or give one to a crystal that really has none."], "structure": {"origin_choice": 2, "cell": {"a": 8.625}, "sites": [["Cd", "8a", 0.125, 0.125, 0.125], ["Cr", "16d", 0.5, 0.5, 0.5], ["O", "32e", 0.2685, 0.2685, 0.2685]], "relaxed_in": "r²SCAN+U (U = 1 eV on Cr)", "starting_structure": "a measured one from the Crystallography Open Database"}, "values": {"filled_shells": {"Cd 4d": {"electrons_per_atom": 9.9, "centre_eV": -7.32, "lower_mark_eV": -7.7, "upper_mark_eV": -4.9}, "Cr 3d": {"electrons_per_atom": 4.1, "centre_eV": -2.15, "lower_mark_eV": -5.2, "upper_mark_eV": -0.3}, "O 2p": {"electrons_per_atom": 5.1, "centre_eV": -3.5, "lower_mark_eV": -6.0, "upper_mark_eV": -1.4}}, "shares_within_0.3_eV_of_the_valence_band_top_percent": {"Cr 3d": 57, "O 2p": 36, "Cd 4d": 1, "the rest": 6}, "shares_within_0.3_eV_of_the_conduction_band_bottom_percent": {"Cr 3d": 53, "O 2p": 9, "the rest": 38}, "shares_of_the_highest_filled_state_percent": {"Cr 3d": 55, "O 2p": 41, "Cd 4d": 1, "the rest": 3}, "shares_of_the_lowest_empty_state_percent": {"Cr 3d": 9, "O 2p": 3, "the rest": 88}, "other_spins_edge_below_the_valence_band_top_eV": 1.22, "other_spins_edge_above_the_conduction_band_bottom_eV": 0.01, "top_and_bottom_have_opposite_spins": true}, "ground_state": {"method": "r²SCAN+U", "program": "our DFT code", "energy_above_hull_meV_per_atom": 0, "magnetic_order": "ferromagnetic"}, "run_times": {"this_property": ["Our DFT code, r²SCAN+U single point with density of states (14 atoms, 5×5×5 k-mesh, 11×11×11 k-mesh for the density of states, spin-polarised): 17 s on 16 vCPUs (AMD EPYC)."]}}